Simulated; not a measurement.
{"formula": "RbMnP2Se7", "space_group": "P1", "property": "magnetic ground state among collinear orders", "method": {"name": "r²SCAN+rVV10", "program": "dft", "known_error": "On metals of V to Ni other than oxides and halides in our tests, it told rightly whether a magnet has a net moment or is an antiferromagnet in 82 of 96, made strong magnets' net moments 14% too large on average, and gave moments to 13 of 22 that have no magnetic order. Its competing phases and elements may have used any of our builds. Put on one zero, their energies agreed within 0.13 meV per atom in nine of ten, but about one magnetic run in fifty ended in another state."}, "notes": ["The moments are spins alone, and a site's is that within a sphere whose radius is about 0.4 of its atom's shortest bond.", "A label such as Se7 counts that element's sites, in the structure's order.", "The polarisation is averaged over about 0.1 eV.", "r²SCAN+rVV10 can give a metal moments that are too large, or that the real one lacks, and can choose the wrong order."], "caution": "Some of these results are doubtful; see the notes after them.", "values": {"magnetic_order": "ferromagnetic", "kind_of_order_is_decided_in_this_method": true, "net_moment_μB_per_formula_unit": 4.0, "magnetisation_T": 0.16, "site_moments_μB": {"Mn": 3.85, "Se7": -0.04}, "spin_polarisation_at_fermi_level_percent": 100, "whole_band_gap_of_the_insulating_spin_eV": 1.46, "list_of_orders": [{"order": "parallel spins", "energy_meV_per_magnetic_atom": 0}, {"order": "spins opposed in none of the Mn–Mn pairs at 6.41 Å, none at 6.85 Å and half at 6.88 Å", "energy_meV_per_magnetic_atom": 8.0}, {"order": "spins opposed in all of the Mn–Mn pairs at 6.41 Å, none at 6.85 Å and none at 6.88 Å", "energy_meV_per_magnetic_atom": 9.8}, {"order": "spins opposed in none of the Mn–Mn pairs at 6.41 Å, none at 6.85 Å and all at 6.88 Å", "energy_meV_per_magnetic_atom": 13.3}]}, "structure": {"cell": {"a": 6.409, "b": 6.849, "c": 6.876, "alpha": 96.76, "beta": 93.34, "gamma": 95.14}, "sites": [["Rb", "1a", 0, 0, 0], ["Mn", "1a", 0.6212, 0.3906, 0.6448], ["P", "1a", 0.5188, 0.5357, 0.1019], ["P", "1a", 0.6741, 0.9326, 0.5001], ["Se", "1a", 0.3219, 0.5229, 0.8231], ["Se", "1a", 0.3685, 0.3626, 0.3097], ["Se", "1a", 0.4507, 0.0523, 0.7], ["Se", "1a", 0.5049, 0.868, 0.191], ["Se", "1a", 0.8289, 0.4731, 0.0145], ["Se", "1a", 0.8557, 0.6916, 0.559], ["Se", "1a", 0.8999, 0.1935, 0.4986]], "relaxed_in": "r²SCAN+rVV10", "starting_structure": "a calculated one from the Open Quantum Materials Database"}, "ground_state": {"method": "r²SCAN+rVV10", "program": "dft", "energy_above_hull_meV_per_atom": 34}, "notes_on_the_results": {"notes": ["By their coarse meshes of k-points, the list's energies can be several meV off.", "The crystal's relaxation began in space group C2 with 11 atoms in the primitive cell, and didn't keep that symmetry.", "This is the lowest state found from 24 collinear starts. The list's distances and energies, per Mn, are from rougher runs with fewer k-points, on one structure close to the final one. With the two compared states relaxed and with the full k-points, the best other state lies 6.6 meV per Mn higher. The list leaves out further states, from +26 up.", "Parallel spins gain 37 meV per Mn by a distortion that changes the crystal's symmetry, to which an opposed order led, and the comparison allows for that.", "It is a half-metal, with its gap in the minority spin.", "The ground state's bands, in r²SCAN+rVV10, touch or overlap only slightly, and that functional can close a real gap."]}}